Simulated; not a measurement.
{"formula": "NbV5C3", "space_group": "C2/m", "property": "optical response and colour of a metal", "method": {"name": "r²SCAN", "program": "dft", "known_error": "In our tests on 21 metals, its reflectance near 633 nm missed the measured one by 4 percentage points in the median, but by 19 to 28 in copper, TiN and AuAl₂, and in an earlier test by 38 in VN."}, "notes": ["The spectrum is that of independent particles, without local fields or spin–orbit coupling. The free electrons' damping isn't calculated, but taken as 0.1 eV. The transitions between bands are smeared by 0.1 eV, and their lifetimes, which would smooth peaks and dips, are left out.", "A reflectance is a flat surface's at normal incidence, and the colour is that of its mirror reflection in daylight. They and ε are means over polarisations. The film is free-standing and has that mean ε, and the sunlight is AM1.5G. The sphere is far smaller than the wavelength, and a value for a range is a mean over photon energy.", "The lowest plasmon is taken as the first energy at which ε₁ rises through zero with an ε₂ under 2, or under 5 if that zero is sharp. The strongest peak of energy loss can lie far higher. Over 8 eV ε₁ often grazes zero, so the plasmon can be many eV wide, and another zero could have counted. Its energy hasn't been tested against measurement."], "structure": {"cell": {"a": 9.206, "b": 6.662, "c": 7.55, "beta": 115.48}, "sites": [["Nb", "4i", 0.1049, 0, 0.3065], ["V", "4g", 0, 0.2999, 0], ["V", "4i", 0.2366, 0, 0.0288], ["V", "4i", 0.4298, 0, 0.6349], ["V", "8j", 0.1637, 0.2017, 0.6767], ["C", "2a", 0, 0, 0], ["C", "2c", 0, 0, 0.5], ["C", "4i", 0.3336, 0, 0.834], ["C", "4i", 0.345, 0, 0.3326]], "relaxed_in": "r²SCAN", "starting_structure": "a calculated one from the Alexandria database"}, "values": {"unscreened_plasma_energy_of_free_electrons_eV": 3.53, "least_unscreened_plasma_energy_over_polarisations_eV": 3.28, "polarisation_of_plasmon_and_onset": "in the direction in which the crystal conducts best", "lowest_plasmon_eV": 12.91, "interband_onset_eV": null, "reflectance_percent": {"450 nm": 51, "550 nm": 54, "633 nm": 53, "650 nm": 53}, "permittivity_at_633_nm": {"ε1": 3.0, "ε2": 22}, "interband_ε2": {"0.5 eV": 63, "0.75 eV": 40, "1 eV": 35, "1.25 eV": 33, "1.5 eV": 27, "2 eV": 22, "3 eV": 15, "5 eV": 9.6}, "colour_CIELAB": {"L*": 78, "a*": -2, "b*": 2, "C*": 3}, "sunlight_absorbed_by_an_opaque_piece_percent": 42, "daylight_through_a_10_nm_film_percent": 20, "width_of_hyperbolic_range_eV": 0.0, "absorption_of_a_small_sphere_in_water_um2_per_um3": {"400 to 700 nm": 13, "700 to 1350 nm": 4.9}, "mean_interband_ε2_from_800_to_2500_nm": 37}, "ground_state": {"method": "r²SCAN", "program": "dft", "energy_above_hull_meV_per_atom": 106, "magnetic_order": "none"}, "notes_on_the_results": {"notes": ["The DFT code found the electrons' ground state again for the spectrum, with its own PAW datasets, at the structure that an earlier build had relaxed. The spectrum's ε₁ includes, at each photon energy, the part from the empty bands above those that are summed, and from the atoms' cores where their datasets allow that.", "The free electrons' plasma energy is 3.53 eV (3.8 along b, 3.5 at 40° from c and 3.3 at 15° from a). The plasmon is given for light polarised in the direction in which the crystal conducts best. That polarisation's ε₁ first rises through zero at 0.97 eV, but with an ε₂ of 35 that is too damped to count as a plasmon. The lowest zero that is sharp, or has little loss, is the plasmon at 12.91 eV.", "Up to 8 eV, the mean ε₂ of the transitions between bands has a local peak of 12 at 5.9 eV. For light polarised in the direction in which the crystal conducts best, the ε₂ of the transitions between bands is already over 1 at 0.3 eV, the lowest energy that is looked at, so no onset is given. A clear window, in which it stays under 1 just above the plasmon, is looked for only where the plasmon lies under 5 eV.", "At 633 nm, depending on the polarisation, the reflectance runs from 49 to 56%, a contrast of 8 points by the unrounded values.", "The absorption of a small sphere of it in water has no strong, clear peak between 0.5 and 5 eV, but rises to 45 μm² per μm³ by 5 eV. The sphere's plasmon needs ε₁ near −3.5 and a small ε₂.", "From 2.18 eV to 3.91 eV, ε₁ is negative for one polarisation and positive for another, and that is the widest of several such stretches. But to count as hyperbolic it has to be larger in size than ε₂ in both, and no such range is 0.05 eV wide. Within that stretch it comes nearest at 3.07 eV, where ε is −2.2 + 15i at 18° from c and 2.0 + 14i at 43° from a."]}, "run_times": {"this_property": ["r²SCAN single point with independent-particle optics (18 atoms, 300 k-points, 131 empty bands, k·p interpolation between the k-points): 2.6 min on 16 vCPUs (Intel Xeon)."]}}